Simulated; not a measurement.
{"formula": "AuIn5S8", "space_group": "F-43m", "property": "dielectric response", "method": {"name": "r²SCAN perturbation theory, at 0 K", "program": "dft", "known_error": "In our tests against measurements, in r²SCAN, electronic permittivities were typically 5% off (81 crystals)."}, "notes": ["The remaining notes are on the crystal's structure and ground state.", "The ground state's two gaps alone don't show whether spin–orbit coupling has inverted the bands."], "caution": "Some of these results are doubtful; see the notes after them.", "structure": {"cell": {"a": 10.857}, "sites": [["Au", "4a", 0, 0, 0], ["In", "4c", 0.25, 0.25, 0.25], ["In", "16e", 0.6305, 0.6305, 0.6305], ["S", "16e", 0.3838, 0.3838, 0.3838], ["S", "16e", 0.8684, 0.8684, 0.8684]], "relaxed_in": "r²SCAN", "starting_structure": "a calculated one from the Alexandria database"}, "values": {"static_permittivity": null, "electronic_permittivity": null, "ionic_permittivity": null, "refractive_index": null, "principal_refractive_indices": null, "birefringence": null, "reflectance_below_the_gap": null, "electronic_polarisability_Å3_per_formula_unit": null, "static_permittivity_tensor": null, "electronic_permittivity_tensor": null, "born_charges_e": null, "infrared_active_frequencies_cm-1": null, "permittivity_that_each_adds": null, "other_optical_frequencies_cm-1": null, "highest_polar_longitudinal_frequency_cm-1": null}, "ground_state": {"method": "r²SCAN", "program": "dft", "energy_above_hull_meV_per_atom": 22, "magnetic_order": "none"}, "notes_on_the_results": {"notes": ["The k-mesh may be coarse for the vibrations. It wasn't refined further, since a small error in their forces would change the static permittivity by under 4%.", "The numbers that follow are only as calculated, and are too unsure to count as results. In r²SCAN the least direct gap is only 0.28 eV, under our limit of 0.3 eV, below which the response to a field may not be converged.", "Electronic permittivity ε∞, with the ions held: 8.26. Well below the gap and above the vibrations, the mean gives a refractive index of 2.875. The least direct gap is only 0.28 eV in r²SCAN, whose gaps are usually too narrow, so the electronic permittivity and the figures that grow with it may be too large. In our tests r²SCAN's ε∞ was 7% above measurement in GaAs, but 29% in Cu₂O, whose band edge has d states.", "Born charges in e, as means over directions: Au +1.19, In1 +3.40, In2 +3.49 (principal values +3.24, +3.24 and +4.01), S1 −2.44 (principal values −3.35, −1.99 and −1.99), S2 −2.20.", "Static permittivity, with the ions free and the cell held: 15.1. Of the 6.88 that the ions add to the mean permittivity, 5.19 comes from the vibration at 208 cm⁻¹ (kinetic energy 70% S and 30% In), 0.78 from that at 37 cm⁻¹ (73% Au and 18% In) and 0.76 from that at 284 cm⁻¹ (92% S). The polar vibrations' mean frequency, weighted by what each adds and taken over inverse squares, is 100 cm⁻¹.", "Optical vibrations at Γ, without the longitudinal shift, in cm⁻¹: 37* (×3), 48 (×3), 81 (×2), 86* (×3), 155* (×3), 177 (×3), 186, 187 (×2), 208* (×3), 232 (×3), 247* (×3), 279 (×2), 284* (×3), 313* (×3), 343, 368. Those marked * are infrared-active. The lowest optical vibration's kinetic energy is 73% Au and 18% In, and the highest one's 98% S. With the field that a long polar wave brings, the polar vibrations reach 321 cm⁻¹ at most, so the highest frequency is still the 368 of one that isn't polar.", "Spin–orbit coupling may invert the bands, and these values, which leave it out, could then be far off.", "The remaining notes are on the crystal's structure and ground state.", "In r²SCAN, a gap as narrow as this crystal's is often half the real one, or less."]}, "run_times": {"this_property": ["r²SCAN DFPT Γ-point phonons, permittivity and Born charges with their ground state (14 atoms, 5×5×5 k-mesh, further k-points of its own for the field's response): 1.9 min on 16 vCPUs (Intel Xeon)."]}}